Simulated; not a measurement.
{"film": "amorphous InGaZnO₄ of low density (5.53 g/cm³)", "defect": "one H in an oxygen vacancy", "method": "Plane-wave PAW DFT in VASP 6.6.1, with the potentials In_d, Ga_d_GW, Zn, O and H, at 450 eV, in a periodic amorphous cell of about 72 metal atoms, made self-consistent at the one k-point (¼, ¼, ¼). Each run begins with a rough one in PBEsol, which in a charged cell gives a BRMIX warning, as it starts from neutral atoms. Every run is a single point at a structure that r²SCAN relaxed in our DFT code, in a cell that a learned potential had quenched. A defect's structure is a minimum from a search about one site. It needn't be the lowest there, nor its charge the stable one. The cell has one defect for about 100 O, and a uniform background cancels any charge. Its O are matched to the perfect film's by the least movement, which also names any vacant site, and a distance from the defect is from the nearest of that site and its H. r²SCAN and LAK are meta-GGAs, and HSE06 is a screened hybrid. A quadrupole coupling, as NMR sees it, is C_Q = eQV_zz/h, where V_zz is the largest principal value in size of the electric field gradient at the nucleus, with the atoms at rest and no spin. η is that tensor's asymmetry, from 0 to 1, and near 1 the sign of C_Q means little. Q is 2.85783 for ²H, −25.58 for ¹⁷O, 772 for ¹¹⁵In, 107 for ⁷¹Ga and 122 for ⁶⁷Zn, in mb (Pyykkö, Mol. Phys. 116, 1328, 2018), the last good to 8%. The cores are frozen, so their polarisation is left out. The atoms described are any H, any hydroxyl's O, the nearest metal to any H on metal and, where electrons are trapped, the nearby metal or pair of metals whose spheres gain most s electrons in r²SCAN. Beside an H, those must also match the metals that hold the electrons in our DFT code. If that leaves no O or no metal, the most changed one is added, which is that within 4 Å whose 1s level the defect moves most, up or down. In, Ga and Zn count as bonded to O within 2.65, 2.35 and 2.5 Å, and to H within 2.45, 2.2 and 2.25, and H to O within 1.3.", "film's_making": "The film is modelled by 8 cubic, periodic and stoichiometric cells of 168 atoms, with no surface and no hydrogen of their own. A learned potential cooled each from a melt, at 10 K/ps from 1,900 to 700 K, in a swollen box that it then released, which left it less dense, with wider voids. r²SCAN relaxed the cells to zero pressure, though a cube keeps a shear stress of about 1 GPa, and aged them: it put a vacancy (neutral, and +2) or a proton at each O, or a hydride beside each metal atom, relaxed, undid that and relaxed again, and kept any form that was over 0.04 eV lower with no O–O or metal–metal bond. A wider search can still find lower ones. A sputtered or ALD film isn't made so, and its structure may differ.", "known_errors": "Against PySCF's r²SCAN with all electrons in 11 small molecules, the gradients at In, Ga and Zn were on average 10 to 12% too small with the usual potentials, and 2 to 4% with semicore ones, which free the next s and p shells. With either they were about 4% too small at O, and 3% too large at H. In four cells of amorphous InGaZnO₄, semicore potentials raised In's by 10%, Ga's by 9% and Zn's by 4%. No value here is corrected for that. In five defects' cells with the usual potentials, a cutoff of 600 eV or four k-points moved an element's in r²SCAN by under 1% on average. No larger cell was tried, and no second code has repeated a film.", "lab_check": "Against seven measured couplings of Zn, Ga and O in crystalline oxides and hydroxides, r²SCAN's median miss was 20%, which misses our bar of 15%, LAK's 20% and HSE06's 18%. r²SCAN's were 20 to 26% too small at three Ga, 43% at the one Zn, and up to 17% too large at three O. With semicore potentials, which we tried afterwards, its median miss was 18%. We found none at In or H, or in a film.", "series": "Quadrupole couplings: single H atoms in oxygen vacancies in amorphous InGaZnO₄ of low density (5.53 g/cm³)", "cell": {"name": "cell 6, site 106", "atoms_with_no_defect": "In24 Ga24 Zn24 O96", "side_Å": 13.27, "film's_density_g/cm³": 5.53}, "charge": "−1", "hydrogen_is": "H on metal", "metals_about_the_vacant_site_in_the_perfect_film": "In2Ga", "atoms_within_4_Å_of_the_defect_or_described_below,_by_their_numbers_in_this_cell,_xyz_in_Å": "the vacant site: 0.48 -0.22 -1.13; H 167: 0.00 0.00 0.00; Ga 29: -0.01 -1.55 0.19; In 2: 1.97 1.01 -1.12; In 9: 1.17 -0.99 -2.99; O 149: 0.58 -2.38 -1.38; O 145: 0.45 2.54 0.39; O 77: 0.61 -1.87 1.93; O 129: -1.74 -2.25 0.36; Zn 57: 1.34 1.97 2.05; O 161: 2.76 1.12 1.02; Zn 70: -1.49 2.76 0.45; O 143: 3.67 -0.44 -0.87; O 150: -2.34 1.49 1.61; O 121: -0.30 -0.36 -4.46; O 140: 0.19 1.32 3.45; Zn 59: -2.00 -2.24 2.25; O 134: 2.26 3.07 -1.61; O 152: -1.81 -2.45 -3.12; O 98: 3.17 -1.78 -3.43; Zn 58: 1.80 -3.85 -1.25; O 108: -2.53 2.70 -1.25", "about_this_form": ["Its H is bonded as at charge +1, and metals nearby trap the two further electrons. Except in Ga-rich films with no In, such forms nearly always lie over their site's form at +1 in HSE06, even with the Fermi level at the conduction edge."], "nuclei": [{"nucleus": "²H of atom 167", "is": "an H on metal", "neighbours_(and_how_many_O_each_metal_has)": "Ga at 1.57 Å (3 O); nearest O at 2.61 and 2.75 Å", "C_Q_MHz": {"r²SCAN": 0.072, "LAK": 0.075, "HSE06": 0.073}, "η": {"r²SCAN": 0.07, "LAK": 0.06, "HSE06": 0.07}}, {"nucleus": "¹⁷O of atom 143", "is": "the most changed O within 4 Å", "neighbours_(and_how_many_O_each_metal_has)": "Ga at 1.82 Å (4 O), In at 2.05 Å (5 O), In at 2.25 Å (4 O)", "from_the_defect_Å": 3.21, "in_the_perfect_film": "Ga at 1.84 Å (4 O), In at 2.07 Å (5 O), In at 2.15 Å (5 O)", "moved_from_there_Å": 0.2, "in_the_perfect_film_in_r²SCAN": {"C_Q_MHz": 4.95, "η": 0.33}, "C_Q_MHz": {"r²SCAN": 4.09, "LAK": 3.59, "HSE06": 4.4}, "η": {"r²SCAN": 0.3, "LAK": 0.29, "HSE06": 0.33}}, {"nucleus": "⁷¹Ga of atom 29", "is": "the nearest metal to an H on metal", "neighbours": "O at 1.87, 1.87 and 1.88 Å; H at 1.57 Å; nearest metal Zn at 2.94 Å", "from_the_defect_Å": 1.57, "in_the_perfect_film": "O at 1.84, 1.86, 1.87 and 1.89 Å; nearest metal Zn at 3.05 Å", "moved_from_there_Å": 0.24, "in_the_perfect_film_in_r²SCAN": {"C_Q_MHz": 19.8, "η": 0.63}, "C_Q_MHz": {"r²SCAN": -18.0, "LAK": -17.7, "HSE06": -18.3}, "η": {"r²SCAN": 0.95, "LAK": 0.98, "HSE06": 0.98}}, {"nucleus": "¹¹⁵In of atom 2", "is": "a metal with a share of the trapped electrons", "neighbours": "O at 2.13, 2.25, 2.29 and 2.64 Å; nearest metal In at 2.85 Å", "from_the_defect_Å": 1.93, "in_the_perfect_film": "O at 2.06, 2.07, 2.15, 2.16 and 2.29 Å; nearest metal Ga at 2.95 Å", "moved_from_there_Å": 0.47, "s_electrons_gained_in_r²SCAN": 0.14, "in_the_perfect_film_in_r²SCAN": {"C_Q_MHz": 221, "η": 0.79}, "C_Q_MHz": {"r²SCAN": 335, "LAK": 335, "HSE06": 350}, "η": {"r²SCAN": 0.72, "LAK": 0.76, "HSE06": 0.74}}, {"nucleus": "¹¹⁵In of atom 9", "is": "a metal with a share of the trapped electrons", "neighbours": "O at 2.18, 2.19, 2.20 and 2.22 Å; nearest metal In at 2.85 Å", "from_the_defect_Å": 2.13, "in_the_perfect_film": "O at 2.09, 2.16, 2.16, 2.18, 2.18 and 2.52 Å; nearest metal Ga at 3.06 Å", "moved_from_there_Å": 0.58, "s_electrons_gained_in_r²SCAN": 0.11, "in_the_perfect_film_in_r²SCAN": {"C_Q_MHz": 226, "η": 0.5}, "C_Q_MHz": {"r²SCAN": -235, "LAK": -244, "HSE06": -250}, "η": {"r²SCAN": 0.88, "LAK": 0.84, "HSE06": 0.86}}], "other_atoms_within_4_Å": {"columns": "the atom (and its neighbours), its distance from the defect in Å, C_Q in MHz in the perfect film in r²SCAN, the same here in r²SCAN, LAK and HSE06, and η here in r²SCAN", "rows": ["O 149 (InGaZn, was In2GaZn) 2.18 -2.83 3.11 2.90 3.27 0.69", "O 145 (InGaZn2) 2.61 1.49 2.25 2.17 2.34 0.47", "O 77 (InGa2) 2.75 -4.93 4.31 3.95 4.57 0.80", "O 129 (InGaZn) 2.87 4.93 5.25 4.77 5.49 0.54", "Zn 57 (4 O) 3.14 20.9 22.2 22.6 22.8 0.92", "O 161 (InGaZn2) 3.15 -3.21 -2.93 -2.72 -3.06 0.71", "Zn 70 (4 O) 3.16 -8.0 -8.5 -8.5 -8.6 0.70", "O 150 (GaZn2) 3.21 -4.42 -4.54 -4.19 -4.78 0.83", "O 121 (In2Zn2) 3.42 -3.16 2.77 2.62 2.88 0.62", "O 140 (InZn3) 3.70 -2.02 2.19 2.03 2.31 0.71", "Zn 59 (4 O) 3.75 -26.6 -26.3 -26.6 -27.5 0.17", "O 134 (In2Ga) 3.76 5.11 5.01 4.62 5.28 0.22", "O 152 (In2Zn, was In3Zn) 3.77 3.83 5.65 5.27 5.87 0.19", "O 98 (In2Ga) 3.86 5.64 5.20 4.77 5.44 0.29", "Zn 58 (4 O) 3.87 31.0 24.1 24.6 24.6 0.20", "O 108 (InGaZn2) 3.91 3.08 -3.03 -2.86 -3.10 0.92"]}, "run_times": ["r²SCAN ground state, with core levels and field gradients, in VASP, 2 runs (168 atoms): 841 to 847 s each on 16 vCPUs (AMD EPYC, Intel Xeon).", "LAK ground state, with core levels and field gradients, in VASP (168 atoms): 1,070 s on 16 vCPUs (AMD EPYC).", "HSE06 ground state, with core levels and field gradients, in VASP (168 atoms): 3,078 s on 16 vCPUs (Intel Xeon)."]}